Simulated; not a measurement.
{"formula": "Rb2Li2HfSe4", "space_group": "C2/m", "property": "Bader charges", "method": {"name": "r²SCAN+rVV10, with Bader's analysis of the density", "program": "our DFT code", "known_error": "In our tests on over 100 crystals, our DFT code's and VASP's mean charges of an element differed by 0.01 e in the median, and by about 0.3 e at most, in perchlorates, where our DFT code's match a calculation with all the electrons."}, "notes": ["Sites are numbered by element in the order of the structure's list, and are given only where an element's atoms differ by 0.05 e or more.", "A Bader charge is not an oxidation state: in a salt it's usually smaller, and in an alloy it also counts how the atoms share the space.", "Our own script averages the atoms' charges, and gives any maximum of the density on a bond between two like atoms of a non-metal or metalloid to those atoms.", "The values leave out spin–orbit coupling.", "The remaining notes are on the crystal's structure and ground state.", "The gap in r²SCAN+rVV10 is typically 20 to 30% too narrow, by our tests."], "structure": {"cell": {"a": 15.05, "b": 4.046, "c": 7.858, "beta": 109.38}, "sites": [["Rb", "4i", 0.1375, 0, 0.5619], ["Li", "4i", 0.3195, 0, 0.0174], ["Hf", "2a", 0, 0, 0], ["Se", "4i", 0.1873, 0, 0.1654], ["Se", "4i", 0.4854, 0, 0.2233]], "relaxed_in": "r²SCAN+rVV10", "starting_structure": "a calculated one from the Alexandria database"}, "values": {"mean_charges_e": {"Rb": 0.79, "Li": 0.86, "Hf": 2.14, "Se": -1.36}, "charges_of_unlike_sites_e": {"Se1": -1.44, "Se2": -1.29}, "mean_basin_volumes_Å3": {"Rb": 27.6, "Li": 3.5, "Hf": 13.7, "Se": 37.5}}, "ground_state": {"method": "r²SCAN+rVV10", "program": "our DFT code", "energy_above_hull_meV_per_atom": 0, "magnetic_order": "none"}, "run_times": {"this_property": ["Our DFT code, r²SCAN+rVV10 single point with Bader charges (9 atoms, 200 k-points): 21 s on 16 vCPUs (Intel Xeon)."]}}